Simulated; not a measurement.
{"series": "X–H + H′₂ → X–H′ + HH′ (X is the site's own atom), at the dangling bond that H166 leaves in a stack of Al₂O₃ on Al₀.₂₅Ga₀.₇₅N(0001), and in stacks of the same bonding, by the channel's share of Al", "what_changes": "the channel's share of Al", "about": "These values are gathered from the members' own records, and the series may have further members that aren't given here. A pair of members is compared in the methods that have both. The methods disagree on it if two put it in opposite orders, each by more than any stated margin, and it's otherwise too close to tell if one is within that margin. Signs are counted likewise. A percentage is null where the mean size is within the margin. Agreement between methods doesn't show that they're right.", "quantities": [{"quantity": "the barrier from the start, in eV", "methods_and_checks": [{"for": ["0%: a dangling bond on N, backed by three Ga, with GaN"], "about": "Plane-wave PAW DFT, with waves that fade out about a cutoff of 510 eV and end at 561, the one k-point (¼, ¼, ¼) and 0.01 eV of Gaussian smearing. A learned potential proposed each route, and r²SCAN and HSE06 each relaxed its ends and its elastic band, unless a member's note says otherwise. The other hybrids are single points on HSE06's path, and the other functionals on r²SCAN's. Each member has its own lowest route, so the partner atoms can differ, as well as what the series changes. A route has a start and an end. Each is this route's own local minimum, with the reactants or the products side by side, and their lowest form can lie well under it. Against 10 measured activation energies of H₂'s reaction with dangling bonds and of the H's loss, with zero-point terms, HSE06 was 0.35 eV off on average (16% of their size). That missed our marks, but beat predicting no change between like cases. The others' mean misses were: HISS 0.36 eV (17%), r²SCAN 0.39 eV (18%). At the Si and Ge of a channel, its barriers counted from H₂ in the gas were on average 0.33 eV too low (21%), and its energies to free an H atom 0.48 eV too high (18%). Some of the measured barriers count from H₂ dissolved in the oxide, which could move that first error by 0.1 eV (6%) either way. Those are all in Si, SiGe, SiC or SiO₂, and no other material's, passivant's or step's energy was checked. On Al₂O₃ on GaN(0001): The disorder of so small a cell leaves a built-in field of about 0.9 V/nm in the film, in HSE06, which shifts its levels with depth. The Al₂O₃ has partly ordered, following the crystal, with its O in five planes, so it is no true glass, though its band edges are taken as the glass's."}, {"for": ["25%: a dangling bond on N, backed by three Ga, with Al₀.₂₅Ga₀.₇₅N"], "about": "Plane-wave PAW DFT, with waves that fade out about a cutoff of 510 eV and end at 561, the one k-point (¼, ¼, ¼) and 0.01 eV of Gaussian smearing. A learned potential proposed each route, and r²SCAN and HSE06 each relaxed its ends and its elastic band, unless a member's note says otherwise. The other hybrids are single points on HSE06's path, and the other functionals on r²SCAN's. Each member has its own lowest route, so the partner atoms can differ, as well as what the series changes. A route has a start and an end. Each is this route's own local minimum, with the reactants or the products side by side, and their lowest form can lie well under it. Against 10 measured activation energies of H₂'s reaction with dangling bonds and of the H's loss, with zero-point terms, HSE06 was 0.35 eV off on average (16% of their size). That missed our marks, but beat predicting no change between like cases. The others' mean misses were: HISS 0.36 eV (17%), r²SCAN 0.39 eV (18%). At the Si and Ge of a channel, its barriers counted from H₂ in the gas were on average 0.33 eV too low (21%), and its energies to free an H atom 0.48 eV too high (18%). Some of the measured barriers count from H₂ dissolved in the oxide, which could move that first error by 0.1 eV (6%) either way. Those are all in Si, SiGe, SiC or SiO₂, and no other material's, passivant's or step's energy was checked. On Al₂O₃ on Al₀.₂₅Ga₀.₇₅N(0001): The disorder of so small a cell leaves a built-in field of about 0.6 V/nm in the film, in HSE06, which shifts its levels with depth. The Al₂O₃ has partly ordered, following the crystal, with its O in five planes, so it is no true glass, though its band edges are taken as the glass's."}], "members": [{"member": "0%: a dangling bond on N, backed by three Ga, with GaN", "HSE06": 3.2, "HISS": 3.42, "r²SCAN": 3.11, "r²SCAN+rVV10": 3.09, "RPBE": 2.93}, {"member": "25%: a dangling bond on N, backed by three Ga, with Al₀.₂₅Ga₀.₇₅N", "note": "In HSE06 the path passes a well of at least 0.22 eV, so it is more than one step, and only one of its tops was climbed.", "HSE06": 1.98, "HISS": 2.13, "r²SCAN": 1.92, "r²SCAN+rVV10": 1.91, "RPBE": 1.87}], "agreement": {"margin": 0.05, "all methods": {"on_each_member's_sign": {"agree": 2, "disagree": 0}, "on_each_pair's_order": {"agree": 1, "disagree": 0}}, "HISS against HSE06": {"on_each_member's_sign": {"agree": 2, "disagree": 0}, "on_each_pair's_order": {"agree": 1, "disagree": 0}, "mean_difference": 0.185, "mean_absolute_difference_as_percent_of_the_mean_size": 7.1, "mean_absolute_difference_in_changes_between_members_as_percent_of_their_mean_size": 5.7}, "r²SCAN against HSE06": {"on_each_member's_sign": {"agree": 2, "disagree": 0}, "on_each_pair's_order": {"agree": 1, "disagree": 0}, "mean_difference": -0.075, "mean_absolute_difference_as_percent_of_the_mean_size": 2.9, "mean_absolute_difference_in_changes_between_members_as_percent_of_their_mean_size": 2.5}, "r²SCAN+rVV10 against HSE06": {"on_each_member's_sign": {"agree": 2, "disagree": 0}, "on_each_pair's_order": {"agree": 1, "disagree": 0}, "mean_difference": -0.09, "mean_absolute_difference_as_percent_of_the_mean_size": 3.5, "mean_absolute_difference_in_changes_between_members_as_percent_of_their_mean_size": 3.3}, "RPBE against HSE06": {"on_each_member's_sign": {"agree": 2, "disagree": 0}, "on_each_pair's_order": {"agree": 1, "disagree": 0}, "mean_difference": -0.19, "mean_absolute_difference_as_percent_of_the_mean_size": 7.3, "mean_absolute_difference_in_changes_between_members_as_percent_of_their_mean_size": 13.1}}}, {"quantity": "the reverse barrier, in eV", "methods_and_checks": [{"for": ["0%: a dangling bond on N, backed by three Ga, with GaN"], "about": "Plane-wave PAW DFT, with waves that fade out about a cutoff of 510 eV and end at 561, the one k-point (¼, ¼, ¼) and 0.01 eV of Gaussian smearing. A learned potential proposed each route, and r²SCAN and HSE06 each relaxed its ends and its elastic band, unless a member's note says otherwise. The other hybrids are single points on HSE06's path, and the other functionals on r²SCAN's. Each member has its own lowest route, so the partner atoms can differ, as well as what the series changes. A route has a start and an end. Each is this route's own local minimum, with the reactants or the products side by side, and their lowest form can lie well under it. Against 10 measured activation energies of H₂'s reaction with dangling bonds and of the H's loss, with zero-point terms, HSE06 was 0.35 eV off on average (16% of their size). That missed our marks, but beat predicting no change between like cases. The others' mean misses were: HISS 0.36 eV (17%), r²SCAN 0.39 eV (18%). At the Si and Ge of a channel, its barriers counted from H₂ in the gas were on average 0.33 eV too low (21%), and its energies to free an H atom 0.48 eV too high (18%). Some of the measured barriers count from H₂ dissolved in the oxide, which could move that first error by 0.1 eV (6%) either way. Those are all in Si, SiGe, SiC or SiO₂, and no other material's, passivant's or step's energy was checked. On Al₂O₃ on GaN(0001): The disorder of so small a cell leaves a built-in field of about 0.9 V/nm in the film, in HSE06, which shifts its levels with depth. The Al₂O₃ has partly ordered, following the crystal, with its O in five planes, so it is no true glass, though its band edges are taken as the glass's."}, {"for": ["25%: a dangling bond on N, backed by three Ga, with Al₀.₂₅Ga₀.₇₅N"], "about": "Plane-wave PAW DFT, with waves that fade out about a cutoff of 510 eV and end at 561, the one k-point (¼, ¼, ¼) and 0.01 eV of Gaussian smearing. A learned potential proposed each route, and r²SCAN and HSE06 each relaxed its ends and its elastic band, unless a member's note says otherwise. The other hybrids are single points on HSE06's path, and the other functionals on r²SCAN's. Each member has its own lowest route, so the partner atoms can differ, as well as what the series changes. A route has a start and an end. Each is this route's own local minimum, with the reactants or the products side by side, and their lowest form can lie well under it. Against 10 measured activation energies of H₂'s reaction with dangling bonds and of the H's loss, with zero-point terms, HSE06 was 0.35 eV off on average (16% of their size). That missed our marks, but beat predicting no change between like cases. The others' mean misses were: HISS 0.36 eV (17%), r²SCAN 0.39 eV (18%). At the Si and Ge of a channel, its barriers counted from H₂ in the gas were on average 0.33 eV too low (21%), and its energies to free an H atom 0.48 eV too high (18%). Some of the measured barriers count from H₂ dissolved in the oxide, which could move that first error by 0.1 eV (6%) either way. Those are all in Si, SiGe, SiC or SiO₂, and no other material's, passivant's or step's energy was checked. On Al₂O₃ on Al₀.₂₅Ga₀.₇₅N(0001): The disorder of so small a cell leaves a built-in field of about 0.6 V/nm in the film, in HSE06, which shifts its levels with depth. The Al₂O₃ has partly ordered, following the crystal, with its O in five planes, so it is no true glass, though its band edges are taken as the glass's."}], "members": [{"member": "0%: a dangling bond on N, backed by three Ga, with GaN", "HSE06": 3.2, "HISS": 3.43, "r²SCAN": 3.11, "r²SCAN+rVV10": 3.09, "RPBE": 2.93}, {"member": "25%: a dangling bond on N, backed by three Ga, with Al₀.₂₅Ga₀.₇₅N", "note": "In HSE06 the path passes a well of at least 0.22 eV, so it is more than one step, and only one of its tops was climbed.", "HSE06": 1.98, "HISS": 2.13, "r²SCAN": 1.92, "r²SCAN+rVV10": 1.91, "RPBE": 1.87}], "agreement": {"margin": 0.05, "all methods": {"on_each_member's_sign": {"agree": 2, "disagree": 0}, "on_each_pair's_order": {"agree": 1, "disagree": 0}}, "HISS against HSE06": {"on_each_member's_sign": {"agree": 2, "disagree": 0}, "on_each_pair's_order": {"agree": 1, "disagree": 0}, "mean_difference": 0.19, "mean_absolute_difference_as_percent_of_the_mean_size": 7.3, "mean_absolute_difference_in_changes_between_members_as_percent_of_their_mean_size": 6.6}, "r²SCAN against HSE06": {"on_each_member's_sign": {"agree": 2, "disagree": 0}, "on_each_pair's_order": {"agree": 1, "disagree": 0}, "mean_difference": -0.075, "mean_absolute_difference_as_percent_of_the_mean_size": 2.9, "mean_absolute_difference_in_changes_between_members_as_percent_of_their_mean_size": 2.5}, "r²SCAN+rVV10 against HSE06": {"on_each_member's_sign": {"agree": 2, "disagree": 0}, "on_each_pair's_order": {"agree": 1, "disagree": 0}, "mean_difference": -0.09, "mean_absolute_difference_as_percent_of_the_mean_size": 3.5, "mean_absolute_difference_in_changes_between_members_as_percent_of_their_mean_size": 3.3}, "RPBE against HSE06": {"on_each_member's_sign": {"agree": 2, "disagree": 0}, "on_each_pair's_order": {"agree": 1, "disagree": 0}, "mean_difference": -0.19, "mean_absolute_difference_as_percent_of_the_mean_size": 7.3, "mean_absolute_difference_in_changes_between_members_as_percent_of_their_mean_size": 13.1}}}, {"quantity": "the reaction energy, in eV", "methods_and_checks": [{"for": ["0%: a dangling bond on N, backed by three Ga, with GaN"], "about": "Plane-wave PAW DFT, with waves that fade out about a cutoff of 510 eV and end at 561, the one k-point (¼, ¼, ¼) and 0.01 eV of Gaussian smearing. A learned potential proposed each route, and r²SCAN and HSE06 each relaxed its ends and its elastic band, unless a member's note says otherwise. The other hybrids are single points on HSE06's path, and the other functionals on r²SCAN's. Each member has its own lowest route, so the partner atoms can differ, as well as what the series changes. A route has a start and an end. Each is this route's own local minimum, with the reactants or the products side by side, and their lowest form can lie well under it. Against 10 measured activation energies of H₂'s reaction with dangling bonds and of the H's loss, with zero-point terms, HSE06 was 0.35 eV off on average (16% of their size). That missed our marks, but beat predicting no change between like cases. The others' mean misses were: HISS 0.36 eV (17%), r²SCAN 0.39 eV (18%). At the Si and Ge of a channel, its barriers counted from H₂ in the gas were on average 0.33 eV too low (21%), and its energies to free an H atom 0.48 eV too high (18%). Some of the measured barriers count from H₂ dissolved in the oxide, which could move that first error by 0.1 eV (6%) either way. Those are all in Si, SiGe, SiC or SiO₂, and no other material's, passivant's or step's energy was checked. On Al₂O₃ on GaN(0001): The disorder of so small a cell leaves a built-in field of about 0.9 V/nm in the film, in HSE06, which shifts its levels with depth. The Al₂O₃ has partly ordered, following the crystal, with its O in five planes, so it is no true glass, though its band edges are taken as the glass's."}, {"for": ["25%: a dangling bond on N, backed by three Ga, with Al₀.₂₅Ga₀.₇₅N"], "about": "Plane-wave PAW DFT, with waves that fade out about a cutoff of 510 eV and end at 561, the one k-point (¼, ¼, ¼) and 0.01 eV of Gaussian smearing. A learned potential proposed each route, and r²SCAN and HSE06 each relaxed its ends and its elastic band, unless a member's note says otherwise. The other hybrids are single points on HSE06's path, and the other functionals on r²SCAN's. Each member has its own lowest route, so the partner atoms can differ, as well as what the series changes. A route has a start and an end. Each is this route's own local minimum, with the reactants or the products side by side, and their lowest form can lie well under it. Against 10 measured activation energies of H₂'s reaction with dangling bonds and of the H's loss, with zero-point terms, HSE06 was 0.35 eV off on average (16% of their size). That missed our marks, but beat predicting no change between like cases. The others' mean misses were: HISS 0.36 eV (17%), r²SCAN 0.39 eV (18%). At the Si and Ge of a channel, its barriers counted from H₂ in the gas were on average 0.33 eV too low (21%), and its energies to free an H atom 0.48 eV too high (18%). Some of the measured barriers count from H₂ dissolved in the oxide, which could move that first error by 0.1 eV (6%) either way. Those are all in Si, SiGe, SiC or SiO₂, and no other material's, passivant's or step's energy was checked. On Al₂O₃ on Al₀.₂₅Ga₀.₇₅N(0001): The disorder of so small a cell leaves a built-in field of about 0.6 V/nm in the film, in HSE06, which shifts its levels with depth. The Al₂O₃ has partly ordered, following the crystal, with its O in five planes, so it is no true glass, though its band edges are taken as the glass's."}], "members": [{"member": "0%: a dangling bond on N, backed by three Ga, with GaN", "HSE06": 0.0, "HISS": 0.0, "r²SCAN": 0.0, "r²SCAN+rVV10": 0.0, "RPBE": 0.0}, {"member": "25%: a dangling bond on N, backed by three Ga, with Al₀.₂₅Ga₀.₇₅N", "note": "In HSE06 the path passes a well of at least 0.22 eV, so it is more than one step, and only one of its tops was climbed.", "HSE06": 0.0, "HISS": 0.0, "r²SCAN": 0.0, "r²SCAN+rVV10": 0.0, "RPBE": 0.0}], "agreement": {"margin": 0.05, "all methods": {"on_each_member's_sign": {"agree": 0, "disagree": 0, "too_close_to_tell": 2}, "on_each_pair's_order": {"agree": 0, "disagree": 0, "too_close_to_tell": 1}}, "HISS against HSE06": {"on_each_member's_sign": {"agree": 0, "disagree": 0, "too_close_to_tell": 2}, "on_each_pair's_order": {"agree": 0, "disagree": 0, "too_close_to_tell": 1}, "mean_difference": 0.0, "mean_absolute_difference_as_percent_of_the_mean_size": null, "mean_absolute_difference_in_changes_between_members_as_percent_of_their_mean_size": null}, "r²SCAN against HSE06": {"on_each_member's_sign": {"agree": 0, "disagree": 0, "too_close_to_tell": 2}, "on_each_pair's_order": {"agree": 0, "disagree": 0, "too_close_to_tell": 1}, "mean_difference": 0.0, "mean_absolute_difference_as_percent_of_the_mean_size": null, "mean_absolute_difference_in_changes_between_members_as_percent_of_their_mean_size": null}, "r²SCAN+rVV10 against HSE06": {"on_each_member's_sign": {"agree": 0, "disagree": 0, "too_close_to_tell": 2}, "on_each_pair's_order": {"agree": 0, "disagree": 0, "too_close_to_tell": 1}, "mean_difference": 0.0, "mean_absolute_difference_as_percent_of_the_mean_size": null, "mean_absolute_difference_in_changes_between_members_as_percent_of_their_mean_size": null}, "RPBE against HSE06": {"on_each_member's_sign": {"agree": 0, "disagree": 0, "too_close_to_tell": 2}, "on_each_pair's_order": {"agree": 0, "disagree": 0, "too_close_to_tell": 1}, "mean_difference": 0.0, "mean_absolute_difference_as_percent_of_the_mean_size": null, "mean_absolute_difference_in_changes_between_members_as_percent_of_their_mean_size": null}}}, {"quantity": "the top's height over the separated reactants, with the site neutral, any molecule in the gas and any carrier at the band edge of the material that each member names, in eV", "methods_and_checks": [{"for": ["0%: a dangling bond on N, backed by three Ga, with GaN"], "about": "Plane-wave PAW DFT, with waves that fade out about a cutoff of 510 eV and end at 561, the one k-point (¼, ¼, ¼) and 0.01 eV of Gaussian smearing. A learned potential proposed each route, and r²SCAN and HSE06 each relaxed its ends and its elastic band, unless a member's note says otherwise. The other hybrids are single points on HSE06's path, and the other functionals on r²SCAN's. Each member has its own lowest route, so the partner atoms can differ, as well as what the series changes. A route has a start and an end. Each is this route's own local minimum, with the reactants or the products side by side, and their lowest form can lie well under it. Against 10 measured activation energies of H₂'s reaction with dangling bonds and of the H's loss, with zero-point terms, HSE06 was 0.35 eV off on average (16% of their size). That missed our marks, but beat predicting no change between like cases. The others' mean misses were: HISS 0.36 eV (17%), r²SCAN 0.39 eV (18%). At the Si and Ge of a channel, its barriers counted from H₂ in the gas were on average 0.33 eV too low (21%), and its energies to free an H atom 0.48 eV too high (18%). Some of the measured barriers count from H₂ dissolved in the oxide, which could move that first error by 0.1 eV (6%) either way. Those are all in Si, SiGe, SiC or SiO₂, and no other material's, passivant's or step's energy was checked. On Al₂O₃ on GaN(0001): The disorder of so small a cell leaves a built-in field of about 0.9 V/nm in the film, in HSE06, which shifts its levels with depth. The Al₂O₃ has partly ordered, following the crystal, with its O in five planes, so it is no true glass, though its band edges are taken as the glass's."}, {"for": ["25%: a dangling bond on N, backed by three Ga, with Al₀.₂₅Ga₀.₇₅N"], "about": "Plane-wave PAW DFT, with waves that fade out about a cutoff of 510 eV and end at 561, the one k-point (¼, ¼, ¼) and 0.01 eV of Gaussian smearing. A learned potential proposed each route, and r²SCAN and HSE06 each relaxed its ends and its elastic band, unless a member's note says otherwise. The other hybrids are single points on HSE06's path, and the other functionals on r²SCAN's. Each member has its own lowest route, so the partner atoms can differ, as well as what the series changes. A route has a start and an end. Each is this route's own local minimum, with the reactants or the products side by side, and their lowest form can lie well under it. Against 10 measured activation energies of H₂'s reaction with dangling bonds and of the H's loss, with zero-point terms, HSE06 was 0.35 eV off on average (16% of their size). That missed our marks, but beat predicting no change between like cases. The others' mean misses were: HISS 0.36 eV (17%), r²SCAN 0.39 eV (18%). At the Si and Ge of a channel, its barriers counted from H₂ in the gas were on average 0.33 eV too low (21%), and its energies to free an H atom 0.48 eV too high (18%). Some of the measured barriers count from H₂ dissolved in the oxide, which could move that first error by 0.1 eV (6%) either way. Those are all in Si, SiGe, SiC or SiO₂, and no other material's, passivant's or step's energy was checked. On Al₂O₃ on Al₀.₂₅Ga₀.₇₅N(0001): The disorder of so small a cell leaves a built-in field of about 0.6 V/nm in the film, in HSE06, which shifts its levels with depth. The Al₂O₃ has partly ordered, following the crystal, with its O in five planes, so it is no true glass, though its band edges are taken as the glass's."}], "members": [{"member": "0%: a dangling bond on N, backed by three Ga, with GaN", "HSE06": 4.02, "HISS": 4.18, "r²SCAN": 3.88, "r²SCAN+rVV10": 3.73, "RPBE": 4.15}, {"member": "25%: a dangling bond on N, backed by three Ga, with Al₀.₂₅Ga₀.₇₅N", "note": "In HSE06 the path passes a well of at least 0.22 eV, so it is more than one step, and only one of its tops was climbed.", "HSE06": 2.9, "HISS": 2.96, "r²SCAN": 2.8, "r²SCAN+rVV10": 2.67, "RPBE": 3.23}], "agreement": {"margin": 0.05, "all methods": {"on_each_member's_sign": {"agree": 2, "disagree": 0}, "on_each_pair's_order": {"agree": 1, "disagree": 0}}, "HISS against HSE06": {"on_each_member's_sign": {"agree": 2, "disagree": 0}, "on_each_pair's_order": {"agree": 1, "disagree": 0}, "mean_difference": 0.11, "mean_absolute_difference_as_percent_of_the_mean_size": 3.2, "mean_absolute_difference_in_changes_between_members_as_percent_of_their_mean_size": 8.9}, "r²SCAN against HSE06": {"on_each_member's_sign": {"agree": 2, "disagree": 0}, "on_each_pair's_order": {"agree": 1, "disagree": 0}, "mean_difference": -0.12, "mean_absolute_difference_as_percent_of_the_mean_size": 3.5, "mean_absolute_difference_in_changes_between_members_as_percent_of_their_mean_size": 3.6}, "r²SCAN+rVV10 against HSE06": {"on_each_member's_sign": {"agree": 2, "disagree": 0}, "on_each_pair's_order": {"agree": 1, "disagree": 0}, "mean_difference": -0.26, "mean_absolute_difference_as_percent_of_the_mean_size": 7.5, "mean_absolute_difference_in_changes_between_members_as_percent_of_their_mean_size": 5.4}, "RPBE against HSE06": {"on_each_member's_sign": {"agree": 2, "disagree": 0}, "on_each_pair's_order": {"agree": 1, "disagree": 0}, "mean_difference": 0.23, "mean_absolute_difference_as_percent_of_the_mean_size": 6.6, "mean_absolute_difference_in_changes_between_members_as_percent_of_their_mean_size": 17.9}}}]}